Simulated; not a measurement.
{"formula": "Ti3Co4Cu", "space_group": "R-3m", "property": "magnetocrystalline anisotropy and orbital moments", "method": {"name": "r²SCAN with spin–orbit coupling, in the projected form, by second variation, summed by tetrahedra, without the spins' canting", "program": "dft", "known_error": "On 20 ferromagnetic metals in our tests, given their measured structures and orders, it had the measured easy direction for 16 and the anisotropy constant within a factor of two for 10, but another order can reverse its sign. r²SCAN has no unique form for spins that can tilt. On 60 random magnets with small cells, in the DFT code but with smearing, older PAW data and coarser k-meshes, the spin–orbit part in its multicollinear form, which we trust less, differed from the projected form's by a median of 21%, and had the other sign for 6."}, "notes": ["In the calculated order, spins are opposed in 1/3 of the Co2–Co2 pairs at 2.88 Å and in 1/3 of the Co1–Co2 pairs at 2.90 Å. An element's sites are numbered as they come in the structure. The real crystal's pattern can be another.", "The anisotropy is for 0 K, and includes the dipolar energy. We haven't tested the orbital moments against measurements.", "The remaining notes are on the crystal's structure and ground state.", "r²SCAN puts the magnetic metals Cr, Fe and Co too low in energy beside many of their compounds, so one that has been made can seem unstable, most of all where that element is among its competing phases.", "r²SCAN can give a metal moments that are too large, or that the real one lacks, and can choose the wrong order."], "caution": "The crystal's structure or ground state is in some doubt; see the notes after the results.", "structure": {"cell": {"a": 4.133, "c": 20.284}, "sites": [["Ti", "3a", 0, 0, 0], ["Ti", "6c", 0, 0, 0.243], ["Co", "6c", 0, 0, 0.121], ["Co", "6c", 0, 0, 0.3729], ["Cu", "3b", 0, 0, 0.5]], "relaxed_in": "r²SCAN", "starting_structure": "a calculated one from the Alexandria database"}, "values": {"anisotropy_constant_MJ_per_m3": 0.14, "anisotropy_energy_meV_per_magnetic_atom": 0.023, "easy_axis": "[0.50 1 0.27]", "hard_axis": "[0.50 1 −0.11]", "direction_is_clear_of_the_k_point_error": true, "orbital_moments_μB": {"spins along [0.50 1 0.27]": {"Co1": 0.038, "Co2": 0.039}, "spins along a": {"Co1": 0.039, "Co2": 0.038}}}, "ground_state": {"method": "r²SCAN", "program": "dft", "energy_above_hull_meV_per_atom": 29, "magnetic_order": "antiferromagnetic", "kind_of_order_is_decided_in_this_method": false}, "notes_on_the_results": {"notes": ["Spin–orbit coupling is added to the collinear state by second variation. In r²SCAN the spin moments within atomic spheres are Ti2 ±0.04, Co1 ±1.13, Co2 ±1.22 μB.", "The easiest direction is [0.50 1 0.27]. Spins along a cost 0.0226 meV per magnetic atom more, and along [0.50 1 −0.11], the hardest, 0.0605. The barrier between the first two is K = 0.145 MJ/m³, to within about 0.002 from the k-points and how they are summed. The order has less symmetry than the crystal, and this is for the domain whose spins are reversed by the shortest step along [110] and kept by that along a.", "In meV per magnetic atom, the energy along a less that along [0.50 1 0.27] is made of +0.0222 from spin–orbit coupling in second variation with smearing, +0.0005 from removing the smearing and −0.0001 from the dipolar fields between the atoms (without a sample's shape). Half the change in each element's spin–orbit energy is Ti +0.0026, Co +0.0158, Cu +0.0038. That splits what two elements cause together equally between them, and would add up to the first part if second order were exact.", "Orbital moments are means over a site's atoms, projected on orthogonalised (Löwdin) atomic orbitals, in second variation, and positive where parallel to the atom's spin.", "The dipolar part is summed over the spin density of the run without spin–orbit coupling. It leaves out each atom's field on itself, taking an atom to be all the points that lie nearest to it. With touching spheres as the atoms, it would be −0.0002 meV per magnetic atom, in place of −0.0001.", "In its projected form, r²SCAN sees the spin density only along the direction that is being tested, so a tilt of the spins away from that direction has no exchange field. Symmetry lets the spins cant when they lie along some of these directions. The projected form leaves out the energy of that canting, which can exceed the whole anisotropy, and reverse its sign.", "The finest k-mesh has 2,016 points. The directions' energies are summed on it by tetrahedra, which have no smearing but converge more slowly with the k-mesh. The density, the spin and orbital moments and the elements' shares have a Gaussian smearing of 0.1 eV. The PAW data and the cutoff, of 561 eV, are the defaults of the DFT code.", "The remaining notes are on the crystal's structure and ground state.", "In its magnetic order, a distortion strains the crystal by up to 2.6% and shifts atoms by up to 0.02 Å, which is averaged out in the structure that is given."]}, "run_times": {"this_property": ["r²SCAN single point (16 atoms, 252 k-points, spin-polarised): 68 s on 8 vCPUs (Intel Xeon).", "NumPy and SciPy, dipolar sum over the spin density: 7 s on 8 vCPUs (Intel Xeon).", "r²SCAN single point with force-theorem magnetic anisotropy, continued from the converged state (16 atoms, 252 k-points, 2,016-point k-mesh for the non-self-consistent bands, spin-polarised): 14 min on 8 vCPUs (Intel Xeon).", "Together these used 2.0 vCPU-hours."]}}